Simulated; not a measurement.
{"formula": "BiPO4", "space_group": "P3_121", "property": "large polarons", "method": {"name": "r²SCAN, by Fröhlich's model and Feynman's solution of it, from the band masses, the Born charges and the vibrations at Γ", "program": "dft", "known_error": "In our tests on six simple semiconductors and halides, the electrons' coupling lay within 20% of the value that follows from measurements in five (listed by Devreese, arXiv:cond-mat/0004497) and was half of it in CuCl (whose measured phonon we took from memory), and holes, edges of d or f bands and compounds of Pb, Bi or Po weren't tested."}, "notes": ["Spin–orbit coupling is left out. Where an edge is made of the levels of Bi, other than s levels, it can change that carrier's mass severalfold, and the other values change with the mass.", "Masses are in electron masses, at the polar phonons' energy from each band edge, and α is the Fröhlich coupling. The model leaves out short-range forces, which can trap a carrier whatever its α.", "The remaining notes are on the crystal's structure and ground state.", "A real form can lie above another if it is made at high pressure or temperature. DFT can also misrank two forms, as r²SCAN puts rutile above anatase, and hcp Co above bcc.", "With spin–orbit coupling a gap in r²SCAN is usually too narrow, so it needn't be nearer the real one than the gap without."], "caution": "The crystal's structure or ground state is in some doubt; see the notes after the results.", "structure": {"cell": {"a": 7.004, "c": 6.473}, "sites": [["Bi", "3a", 0.4847, 0, "1/3"], ["P", "3b", 0.4388, 0, "5/6"], ["O", "6c", 0.1231, 0.6237, 0.3268], ["O", "6c", 0.158, 0.3931, 0.0382]], "relaxed_in": "r²SCAN", "starting_structure": "a calculated one from the Materials Project"}, "values": {"electron_frohlich_coupling": 4.85, "electron_polaron_binding_meV": 254, "electron_polaron_mass_m_e": 4.7, "hole_frohlich_coupling": null, "hole_polaron_binding_meV": null, "hole_polaron_mass_m_e": null, "mean_longitudinal_polar_phonon_meV": 49}, "ground_state": {"method": "r²SCAN", "program": "dft", "energy_above_hull_meV_per_atom": 10, "magnetic_order": "none"}, "notes_on_the_results": {"notes": ["ε∞ is 3.41 and ε₀ is 20.8, and 1/ε∞ − 1/ε₀, as a mean over directions, is 0.246. The longitudinal polar modes that screen most lie between 22 and 139 meV. One mean stands for them only roughly.", "Electrons, at H: the conductivity mass is 1.2, and α uses ⟨√m⟩² = 1.2. Summed over the polar modes, α is 4.85, and with a mean phonon of 49 meV the length √(ħ/2mω) is 8.0 Å. The polaron is bound by 254 meV, and its mass is 4.7. By direction and band, the masses run from about 0.60 to 1.9 or more, so one mass stands for them only roughly.", "Holes, at L: the conductivity mass is 3.1, and α uses ⟨√m⟩² = 2.2. Summed over the polar modes, α is 6.41, and with a mean phonon of 49 meV the length √(ħ/2mω) is 6.0 Å. The polaron is bound by 356 meV, and its mass is 29. The polaron's binding and mass are unsure, since so strongly coupled a carrier may well trap itself and hop, which a large polaron's model doesn't describe. None of these numbers for the holes counts as a value, since in r²SCAN another valley at K, or a flat stretch of the band, lies within 0.05 eV of their edge, and the model leaves that out.", "Each band within 0.12 eV of an edge is calculated out to 0.4 Å⁻¹ from it, and interpolated smoothly between the calculated directions. The conductivity mass is from the carriers' mean squared speed in those bands, by Boltzmann's weights. Their kT is set to two fifths of the phonons' energy, so that a parabolic band's current would be carried at that energy.", "For the coupling and the range of masses, a band is taken as a parabola in each direction, which understates α and the polaron's mass where it flattens further out. Where it doesn't reach the phonons' energy, the parabola is fitted where it comes nearest to that, and is rough. In the coupling, a split-off band counts by its Boltzmann factor at 300 K, or is left out if it's over 0.04 eV away and flat in some direction. A polaron's mass is the conductivity mass times the factor that Feynman's whole solution gives for the ellipsoid that best fits its band.", "The remaining notes are on the crystal's structure and ground state.", "The crystal lies 10 meV per atom above another structure of this formula, one from the Materials Project in space group P2_1/c.", "Without spin–orbit coupling, a wide gap in r²SCAN of an oxide of Bi is typically within about 10% of the measured edge of absorption."]}, "run_times": {"this_property": ["r²SCAN DFPT Γ-point phonons, permittivity and Born charges with their ground state (18 atoms, 48 k-points, further k-points of its own for the field's response): 47 s on 16 vCPUs (AMD EPYC).", "r²SCAN single point with band energies, 2 runs (18 atoms, 48 k-points): 11 s (bands at 71 k-points) and 19 s (bands at 98 k-points) on 16 vCPUs (AMD EPYC).", "r²SCAN single point with band energies, 5 runs (18 atoms, 48 k-points): from 11 s (bands at 1 k-point) to 16 s (bands at 7 k-points) on 4 vCPUs (AMD EPYC), summing to 65 s.", "Together these used 25 vCPU-minutes."]}}